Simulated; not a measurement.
{"formula": "CdGeAs2", "space_group": "I-42d", "property": "relaxed structure and ground state", "method": {"name": "PBEsol", "program": "dft", "in_general": "The crystal is relaxed with density functional theory in a plane-wave PAW code, using PBEsol, a GGA functional, with spin. DFT starts from a learned potential's guess (PET-MAD or PET-OMat) where that lies near the starting structure, and from the starting structure too where the guess goes far. A few collinear magnetic orders are tried wherever a moment survives, and the relaxation keeps the starting symmetry unless such an order lowers it. All this is at 0 K, for perfectly ordered crystals, without zero-point energy, spin–orbit coupling, a Hubbard U or long-range dispersion forces."}, "structure": {"cell": {"a": 5.945, "c": 11.302}, "sites": [["Cd", "4a", 0, 0, 0], ["Ge", "4b", 0, 0, 0.5], ["As", "8d", 0.2753, 0.25, 0.125]], "relaxed_in": "PBEsol", "starting_structure": "a calculated one from the Materials Project", "before_relaxation": {"space_group": "I-42d", "cell": {"a": 5.978, "c": 11.329}, "sites": [["Cd", "4a", 0, 0, 0], ["Ge", "4b", 0, 0, 0.5], ["As", "8d", 0.2788, 0.25, 0.125]]}}, "values": {"volume_Å3_per_atom": 24.97, "density_g_per_cm3": 5.57, "formation_energy_eV_per_atom": -0.057, "band_gap_eV": 0.0, "magnetic_order": "none"}, "notes_on_the_results": {"notes": ["Relaxed CdGeAs₂: space group I-42d, 8 atoms in the primitive cell, 24.97 Å³ per atom, 5.57 g/cm³", "Neighbours: Cd has 4 As at 2.62 Å [CdAs₄ tetrahedron, angles 107 to 115°]. Ge has 4 As at 2.45 Å [GeAs₄ tetrahedron]. As has 2 Ge at 2.45 Å and 2 Cd at 2.62 Å.", "Formation energy: −0.057 eV per atom, from hcp Cd (space group P6_3/mmc), Ge (space group Fd-3m) and grey As (space group R-3m).", "Magnetism: no moments survive from a start with parallel spins.", "Band gap (PBEsol): none, or under 0.05 eV, as the valence and conduction bands touch or nearly do. They are at most 0.02 eV apart, and the search goes no further. The density of states at the Fermi level, averaged over about 0.1 eV, is under 0.02 per eV per atom."]}, "run_times": {"this_calculation": ["PBEsol single point, 5 runs (8 atoms): from 7 s (75 k-points, light settings) to 15 s (256 k-points) on 4 vCPUs, summing to 59 s.", "PBEsol relaxation (8 atoms, 5×5×5 k-mesh, 4 steps): 29 s on 4 vCPUs (AMD EPYC).", "PBEsol single point with band energies, 4 runs (8 atoms, 147 k-points): from 7 s (bands at 6 k-points) to 19 s (bands at 71 k-points) on 4 vCPUs, summing to 49 s.", "PBEsol single point with band energies (8 atoms, 147 k-points, bands at 338 k-points): 19 s on 16 vCPUs (AMD EPYC).", "Together these used 14 vCPU-minutes."]}}